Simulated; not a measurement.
{"formula": "Sr2PtIn2", "space_group": "C2/m", "property": "optical response and colour of a metal", "method": {"name": "r²SCAN", "program": "dft", "known_error": "In our tests on 21 metals, its reflectance near 633 nm missed the measured one by 4 percentage points in the median, but by 19 to 28 in copper, TiN and AuAl₂, and in an earlier test by 38 in VN."}, "notes": ["The spectrum is that of independent particles, without local fields or spin–orbit coupling. The free electrons' damping isn't calculated, but taken as 0.1 eV. The transitions between bands are smeared by 0.1 eV, and their lifetimes, which would smooth peaks and dips, are left out.", "A reflectance is a flat surface's at normal incidence, and the colour is that of its mirror reflection in daylight. They and ε are means over polarisations. The film is free-standing and has that mean ε, and the sunlight is AM1.5G. The sphere is far smaller than the wavelength, and a value for a range is a mean over photon energy.", "The lowest plasmon is taken as the first energy at which ε₁ rises through zero with an ε₂ under 2, or under 5 if that zero is sharp. The strongest peak of energy loss can lie far higher. Over 8 eV ε₁ often grazes zero, so the plasmon can be many eV wide, and another zero could have counted. Its energy hasn't been tested against measurement."], "values": {"unscreened_plasma_energy_of_free_electrons_eV": 3.41, "least_unscreened_plasma_energy_over_polarisations_eV": 1.97, "polarisation_of_plasmon_and_onset": "in the direction in which the crystal conducts best", "lowest_plasmon_eV": 10.73, "interband_onset_eV": null, "reflectance_percent": {"450 nm": 47, "550 nm": 54, "633 nm": 54, "650 nm": 54}, "permittivity_at_633_nm": {"ε1": -2.6, "ε2": 14}, "interband_ε2": {"0.5 eV": 63, "0.75 eV": 38, "1 eV": 29, "1.25 eV": 18, "1.5 eV": 12, "2 eV": 14, "3 eV": 7.2, "5 eV": 3.6}, "plasmonic_quality_−ε1/ε2_at_633_nm": 0.18, "colour_CIELAB": {"L*": 78, "a*": 0, "b*": 6, "C*": 6}, "sunlight_absorbed_by_an_opaque_piece_percent": 42, "daylight_through_a_10_nm_film_percent": 35, "width_of_hyperbolic_range_eV": 0.0, "absorption_of_a_small_sphere_in_water_um2_per_um3": {"400 to 700 nm": 28, "700 to 1350 nm": 7.0}, "mean_interband_ε2_from_800_to_2500_nm": 29}, "structure": {"cell": {"a": 11.931, "b": 4.449, "c": 12.098, "beta": 113.84}, "sites": [["Sr", "4i", 0.0092, 0, 0.1649], ["Sr", "4i", 0.1927, 0, 0.6228], ["Pt", "4i", 0.3057, 0, 0.1762], ["In", "4i", 0.3161, 0, 0.9444], ["In", "4i", 0.4778, 0, 0.6152]], "relaxed_in": "r²SCAN", "starting_structure": "a calculated one from the Alexandria database"}, "ground_state": {"method": "r²SCAN", "program": "dft", "energy_above_hull_meV_per_atom": 35, "magnetic_order": "none"}, "notes_on_the_results": {"notes": ["The free electrons' plasma energy is 3.41 eV (4.7 along b, 3.0 nearly perpendicular to the ab plane and 2.0 at 8° from a). The plasmon is given for light polarised in the direction in which the crystal conducts best. That polarisation's ε₁ first rises through zero at 5.29 eV, but with an ε₂ of 3.0 that is too damped to count as a plasmon. With such a loss a zero counts only if its width is under a fifth of its energy, and this one's width is 3.78 eV. The lowest zero that is sharp, or has little loss, is the plasmon at 10.73 eV.", "For light polarised in the direction in which the crystal conducts best, the ε₂ of the transitions between bands is already over 1 at 0.3 eV, the lowest energy that is looked at, so no onset is given. A clear window, in which it stays under 1 just above the plasmon, is looked for only where the plasmon lies under 5 eV.", "At 633 nm, by axis, ε is −4.9 + 8.0i along b, −4.3 + 17i at 11° from c and 1.3 + 17i at 12° from a. Depending on the polarisation, the reflectance runs from 50 to 57%, a contrast of 6 points by the unrounded values.", "The absorption of a small sphere of it in water has no strong, clear peak between 0.5 and 5 eV, but rises to 99 μm² per μm³ by 5 eV. The sphere's plasmon needs ε₁ near −3.5 and a small ε₂.", "From 5.29 eV to 6.54 eV, ε₁ is negative for one polarisation and positive for another, and that is the widest of several such stretches. But to count as hyperbolic it has to be larger in size than ε₂ in both, and no such range is 0.05 eV wide. Within that stretch it comes nearest at 6.04 eV, where ε is −0.69 + 2.4i nearly perpendicular to the ab plane and 0.49 + 3.3i along b."]}, "run_times": {"this_property": ["r²SCAN single point with independent-particle optics (10 atoms, 240 k-points, 176 bands, k·p interpolation between the k-points): 1.9 min on 16 vCPUs (Intel Xeon)."]}}